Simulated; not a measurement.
{"property": "migration barrier, by several methods", "host": "LiTaO3", "host_structure": "rhombohedral", "defect": "interstitial H", "charge": 1, "unpaired_electrons": 0, "definition": "The highest point of the lowest path that was found on which the guest can travel without end in at least one direction, counted from the defect's lowest form (a form is a relaxed local minimum), at a fixed charge and spin. As for diffusion in equilibrium, the path needn't pass through that form, though a guest that starts there has to get out of it first. The guest may take a host atom's site while that atom stays beside it (within 3.3 Å for the lowest form, unless the path has a lower one, and about 4.7 Å on the way, or 0.3 Å more in the larger cell). It leaves out the energy to form the defect, and any trapping at others. That path is r²SCAN's, for travel along [1 -1 -1]. A rough first look in r²SCAN tried the charges +1 and −1. This one was taken as the lowest of those over part of the gap. It needn't be the stable one at a given Fermi level.", "in_every_method": "The structures are r²SCAN's, in fixed supercells on the host's r²SCAN lattice, and the other methods' values are at those. A method shares the doubts of those that it builds on. There is no zero-point, thermal or spin–orbit term, and the two functionals have no added dispersion term. The values are for supercells with no spin polarisation, and a state with opposite moments on two parts of the defect can be lower. A charged cell has a uniform background, and no correction, which would nearly cancel in a barrier.", "check_against_measurements": "The only measured barriers of interstitials in oxides were of H, Li and He in TiO₂, SnO₂ and In₂O₃. The methods agreed far better with each other than with those. The search can miss a lower form or path, which no later method would mend, and a measured barrier can include trapping or be along a harder direction.", "methods": [{"method": "r²SCAN", "program": "dft", "how": "Plane-wave PAW DFT, on the host's r²SCAN lattice, with the supercell fixed and all atoms free. Forms were relaxed from many starts and joined by climbing-image elastic bands, in r²SCAN at 420 eV, in 80 sites with one mean-value k-point. The search then went on from its low forms and hops in 250 sites with the Γ point. In all it took 72 relaxations and 59 bands in r²SCAN. r²SCAN's barrier is from single points on the deciding structures, at 520 eV with one mean-value k-point. Those runs were made earlier, and aren't among the times below.", "known_error": "It missed 5 measured barriers in oxides by 0.42 eV on average (at worst 1.16 too low).", "barrier_eV": 0.54}, {"method": "HSE06", "program": "dft", "how": "r²SCAN's value, plus the change from r²SCAN to HSE06 in self-consistent single points, in 80 sites at 520 eV with one mean-value k-point.", "known_error": "It missed 5 measured barriers in oxides by 0.44 eV on average (at worst 1.17 too low).", "barrier_eV": 0.54}, {"method": "RPA+ on r²SCAN's orbitals", "program": "dft", "how": "r²SCAN's value, plus the change from r²SCAN to exact exchange with random-phase correlation and a local short-range correction, evaluated once on r²SCAN's orbitals. That is for the whole cell of 80 sites at 500 eV, without the cores' correlation, at the one k-point (½, ½, 0).", "known_error": "It missed 5 measured barriers in oxides by 0.47 eV on average (at worst 1.16 too low). Another k-point moved its change by up to 0.24 eV in a test with a small gap, and by 0.03 or less in four others.", "barrier_eV": 0.54, "each_run_with_its_scf": ["12.1 minutes on 32 vCPUs, with 19 GiB", "10.9 minutes on 32 vCPUs, with 19 GiB"]}, {"method": "RPA+ on HSE06's orbitals", "program": "dft", "how": "HSE06's value, plus the change from HSE06 to exact exchange with random-phase correlation and a local short-range correction, evaluated once on HSE06's orbitals. That is for the whole cell of 80 sites at 500 eV, without the cores' correlation, at the one k-point (½, ½, 0).", "known_error": "It missed 5 measured barriers in oxides by 0.47 eV on average (at worst 1.16 too low). Other k-points moved its change by up to 0.05 eV in five hops in Si and Ge.", "barrier_eV": 0.55, "each_run_with_its_scf": ["15.3 minutes on 32 vCPUs, with 28 GiB", "14.2 minutes on 32 vCPUs, with 28 GiB"]}, {"method": "CCSD(T) embedded in RPA+", "program": "dft", "how": "The value in RPA+ on HSE06's orbitals, plus the change when coupled cluster with singles, doubles and perturbative triples replaces it for 20 electrons on and around 1 H, 2 O and 2 Li, in the same cell and at the same k-point. It keeps about 8 to 11 virtual natural orbitals for each occupied one, with an MP2 correction for more. The rest of the crystal stays in RPA+.", "known_error": "It missed 5 measured barriers in oxides by 0.46 eV on average (at worst 1.13 too low). A larger region or more virtual orbitals moved it by up to 0.03 eV in five simple closed-shell hops.", "barrier_eV": 0.55, "each_run_with_its_scf_and_rpa": ["25.6 minutes on 32 vCPUs, with 28 GiB", "27.2 minutes on 32 vCPUs, with 28 GiB"]}], "warnings_in_those_runs": {"correlation_precision": "With these settings, the correlated method runs partly below double precision."}, "structures": {"about": "r²SCAN's places in the smaller cell, in Å, of the atoms near the change, at the minimum and then at the saddle, where like atoms are paired by nearness. The saddle needn't lie beside the minimum, so the arrows needn't show a single hop, and an atom's periodic image may be nearer to the guest than the place that is shown. A star marks CCSD(T)'s region.", "unit_cell_ang": [[5.137, 0.0, 0.0], [-2.568, 4.449, 0.0], [0.0, 0.0, 13.802]], "supercell_ang": [[-5.137, 8.897, 0.0], [5.137, 8.897, 0.0], [-5.137, -2.966, -9.201]], "atoms": ["H* 0.00 0.00 0.00 → 0.75 -0.61 -0.87", "O* 0.66 0.23 -0.70 → 0.79 0.34 -0.73", "O* -1.08 -0.03 1.40 → -1.17 -0.04 1.48", "Li* -0.20 -1.46 -1.59 → -0.45 -1.65 -1.69", "Li* -0.17 1.76 1.05 → -0.16 1.61 0.88", "O 0.83 -3.00 -0.80 → 0.78 -2.94 -0.80", "Ta 2.54 0.12 0.26 → 2.61 0.18 0.32", "O 3.03 -1.38 -0.79 → 2.99 -1.36 -0.76", "O 1.48 -1.13 1.53 → 1.49 -1.11 1.53", "O -1.76 1.45 -0.82 → -1.74 1.44 -0.81", "O 1.37 -1.51 -3.09 → 1.34 -1.51 -3.07", "O -2.11 -1.39 -0.80 → -2.14 -1.42 -0.81", "Ta -0.23 1.66 -2.16 → -0.21 1.66 -2.17", "O -0.82 0.11 -3.10 → -0.81 0.07 -3.06", "Ta -2.77 0.13 0.16 → -2.74 0.13 0.15", "O 1.75 1.57 1.51 → 1.76 1.58 1.52", "Ta -0.17 -1.36 2.47 → -0.16 -1.33 2.45", "Ta 2.38 -2.83 -2.14 → 2.39 -2.82 -2.12", "O 0.44 3.03 -0.76 → 0.44 3.01 -0.77", "Li 2.37 -2.84 0.86 → 2.38 -2.81 0.88"]}, "run_times": ["r²SCAN single point, in the DFT code, 2 runs (81 atoms): 8 to 9 s each on 16 vCPUs (AMD EPYC).", "HSE06 single point, in the DFT code, 2 runs (81 atoms): 25 to 28 s each on 16 vCPUs (AMD EPYC).", "RPA+ single point on r²SCAN's orbitals, in the DFT code, 2 runs (81 atoms): 656 to 725 s each on 32 vCPUs (AMD EPYC).", "RPA+ single point on HSE06's orbitals, in the DFT code, 2 runs (81 atoms): 855 to 921 s each on 32 vCPUs (AMD EPYC).", "CCSD(T) within RPA+ single point on HSE06's orbitals, in the DFT code, 2 runs (81 atoms): 1,537 to 1,632 s each on 32 vCPUs (AMD EPYC)."]}